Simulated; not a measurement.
{"series": "On bare rutile SnO₂(110), one Sn atom takes one acnac after another", "what_changes": "their number", "about": "These values are gathered from the members' own records, and the series may have further members that aren't given here. A pair of members is compared in the methods that have both. The methods disagree on it if two put it in opposite orders, each by more than any stated margin, and it's otherwise too close to tell if one is within that margin. Signs are counted likewise. A percentage is null where the mean size is within the margin. Agreement between methods doesn't show that they're right.", "quantities": [{"quantity": "the energy to take up the last ligand from its acid, in eV", "methods_and_checks": ["A model of a step in thermal atomic layer etching. Materials and reagents are varied systematically, so this pair needn't be a known or workable etch. Each value is the energy of its equation's right side less the left, so a large positive one is a very unfavourable step. What isn't in square brackets is a gas. Each gas is the one written molecule, though some would condense or form dimers, as those of Al and Ga do strongly. Plane-wave PAW DFT, with no zero-point terms. Learned potentials proposed the structures, r²SCAN+rVV10 converged them, and any other method is a single point on those. RPBE has no dispersion term, so can put a state that dispersion binds, as it does a large adsorbed molecule, far too high. This sort missed our check against whether acetylacetone etches oxide powders continuously, a little or not at all, which tests only an order. Over 9 cases, the energy of an atom's whole removal from one flat face in r²SCAN+rVV10 put 7 of 20 like pairs (35%) in the measured order, where the mark was 75% and chance gives 50%. So these energies alone don't tell which oxides an acid etches. No other acid was tested. Split afterwards, 4 of 6 pairs of one valence were right, but only 3 of the other 14. The likely reason is that these energies lack the entropy of the gas that is used up, and so favour a metal that takes more ligands. With two or more ligands on the atom, one search alone can miss a far lower form. "], "members": [{"member": "1", "note": "[surface] + Hacnac → [Sn with 1 acnac, 1 H]. acnac is 4-iminopent-2-en-2-olate. Its own record lists a doubt.", "r²SCAN+rVV10": -3.12, "HSE06-D3(BJ)": -3.1, "rev-vdW-DF2": -2.51, "RPBE": -0.99}, {"member": "2", "note": "[Sn with 1 acnac, 1 H] + Hacnac → [Sn with 2 acnac, 2 H]. With 2 acnac, 1 proton lies under the surface, and no way there was calculated. So that state's energy isn't that of binding on top. acnac is 4-iminopent-2-en-2-olate. By a learned potential, the surface with 2 acnac on its Sn atom and 2 H on its O atoms is metastable by about 2.0 eV. Its own record lists a doubt.", "r²SCAN+rVV10": -0.2, "HSE06-D3(BJ)": 0.05, "rev-vdW-DF2": -0.2, "RPBE": 1.08}, {"member": "3", "note": "[Sn with 2 acnac, 2 H] + Hacnac → [Sn with 3 acnac, 3 H]. With 2 acnac, 1 proton lies under the surface, and no way there was calculated. So that state's energy isn't that of binding on top. With 3 acnac, the Sn atom has moved 4.8 Å from its site, and is already partly removed. acnac is 4-iminopent-2-en-2-olate. By a learned potential, the surface with 2 acnac on its Sn atom and 2 H on its O atoms is metastable by about 2.0 eV. Its own record lists a doubt.", "r²SCAN+rVV10": -1.47, "HSE06-D3(BJ)": -1.6, "rev-vdW-DF2": -1.09, "RPBE": 0.07}], "agreement": {"margin": 0.03, "all methods but RPBE": {"on_each_member's_sign": {"agree": 2, "disagree": 1}, "on_each_pair's_order": {"agree": 3, "disagree": 0}}, "all methods": {"on_each_member's_sign": {"agree": 1, "disagree": 2}, "on_each_pair's_order": {"agree": 3, "disagree": 0}}, "HSE06-D3(BJ) against r²SCAN+rVV10": {"on_each_member's_sign": {"agree": 2, "disagree": 1}, "on_each_pair's_order": {"agree": 3, "disagree": 0}, "mean_difference": 0.0467, "mean_absolute_difference_as_percent_of_the_mean_size": 8.4, "mean_absolute_difference_in_changes_between_members_as_percent_of_their_mean_size": 13.0}, "rev-vdW-DF2 against r²SCAN+rVV10": {"on_each_member's_sign": {"agree": 3, "disagree": 0}, "on_each_pair's_order": {"agree": 3, "disagree": 0}, "mean_difference": 0.33, "mean_absolute_difference_as_percent_of_the_mean_size": 20.7, "mean_absolute_difference_in_changes_between_members_as_percent_of_their_mean_size": 20.9}, "RPBE against r²SCAN+rVV10": {"on_each_member's_sign": {"agree": 1, "disagree": 2}, "on_each_pair's_order": {"agree": 3, "disagree": 0}, "mean_difference": 1.65, "mean_absolute_difference_as_percent_of_the_mean_size": 103.3, "mean_absolute_difference_in_changes_between_members_as_percent_of_their_mean_size": 29.1}}}]}